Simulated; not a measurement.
{"formula": "Sc8As3SeS4", "space_group": "R-3m", "property": "orbital make-up of the electronic states", "method": {"name": "r²SCAN, with Löwdin's projections of the states", "program": "our DFT code", "known_error": "In our tests on 61 crystals, our DFT code and VASP agreed within 0.05 eV on a centre and 1 point on a share nine times in ten, but another choice of orbitals often changes a share by 10 to 60% of itself, and typically moves a centre by 0.1 eV, or by 0.3 for an early metal's d and 0.7 for a metal's p."}, "notes": ["Our DFT code projects the states on free atoms' orbitals, made orthogonal by Löwdin's method, and our own script averages over energy, so counts and shares are approximate.", "A shell's centre is the mean energy of the middle 80% of its filled states, over all its element's atoms, and its marks are the means around their 10% and 90% points. Its count includes its share of the bonds, so a formally empty shell has one too.", "Energies are from the Fermi level, and states are counted down to −17 eV. A shell may have gaps between its marks, so its centre is a mean and needn't be a level. Weight in a distant band can pull a mark far out, and the centre too.", "Densities of states are of both spins, and are converged to about 5%, except beside narrow peaks and in dips. Those at the Fermi level are averaged over about 0.1 eV, so beside a steep edge they take in its tail.", "The rest of the states lies in shells that aren't named, such as most elements' outer s, or in no orbital, as between the atoms. Most metals' empty p shells aren't projected on, so their neighbours' counts and shares take in part of that weight.", "The d shell of Sc is wide enough to take in part of the neighbours' states, so its weight in the filled states and at the Fermi level can be too high.", "These states are calculated without spin–orbit coupling, which would split Se 4p."], "structure": {"cell": {"a": 7.563, "c": 18.488}, "sites": [["Sc", "6c", 0, 0, 0.2506], ["Sc", "18h", 0.1624, 0.8376, 0.0804], ["As", "9d", 0.5, 0, 0.5], ["Se", "3b", 0, 0, 0.5], ["S", "3a", 0, 0, 0], ["S", "9e", 0.5, 0, 0]], "relaxed_in": "r²SCAN", "starting_structure": "a calculated one from the Alexandria database"}, "values": {"filled_shells": {"Sc 3d": {"electrons_per_atom": 1.9, "centre_eV": -3.44, "lower_mark_eV": null, "upper_mark_eV": -0.3}, "As 4s": {"electrons_per_atom": 1.6, "centre_eV": -11.67, "lower_mark_eV": -12.0, "upper_mark_eV": -10.7}, "As 4p": {"electrons_per_atom": 4.1, "centre_eV": -3.45, "lower_mark_eV": -5.4, "upper_mark_eV": -2.4}, "Se 4p": {"electrons_per_atom": 4.8, "centre_eV": -4.93, "lower_mark_eV": -6.3, "upper_mark_eV": -3.4}, "S 3p": {"electrons_per_atom": 4.8, "centre_eV": -5.51, "lower_mark_eV": -6.6, "upper_mark_eV": -4.1}}, "states_at_the_fermi_level_per_eV_per_atom": 0.44, "mean_states_per_eV_per_atom_in_ranges_from_the_fermi_level": {"−1.5 to 0 eV": 0.21, "−0.3 to 0 eV": 0.39, "0 to 0.3 eV": 0.44, "0 to 1.5 eV": 0.86}, "shares_at_the_fermi_level_percent": {"Sc 3d": 86, "As 4p": 3, "S 3p": 3, "Se 4p": 1, "the rest": 7}, "states_at_the_fermi_level_per_eV_per_atom_of_its_element": {"Sc 3d": 0.75, "As 4s": 0.003, "As 4p": 0.081, "Se 4p": 0.09, "S 3p": 0.052}}, "ground_state": {"method": "r²SCAN", "program": "our DFT code", "energy_above_hull_meV_per_atom": 15, "magnetic_order": "none"}, "notes_on_the_results": {"notes": ["Part of Sc 3d lies far down, among the s bands, which pull its lower mark down to −9.0 eV, so that isn't given as a value.", "Within 1.5 eV of the Fermi level the density of states, per eV and atom and averaged over about 0.1 eV, is highest (1.54) at the upper end of that range. Within 1.5 eV of the Fermi level it is lowest (0.041) at the lower end of that range."]}, "run_times": {"this_property": ["Our DFT code, r²SCAN single point with density of states (16 atoms, 6×6×6 k-mesh, 11×11×11 k-mesh for the density of states): 40 s on 16 vCPUs (AMD EPYC)."]}}